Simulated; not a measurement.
{"property": "capture of carriers at a defect's level", "host": "silicon", "formula": "Si", "space_group": "Fd-3m", "defect": "N on a site of Si next to an interstitial Ni", "symbol": "N_Si–Ni_i", "level": "(0/-1)", "series": ["Capture at the levels of N_Si–Ni_i in silicon", "Capture at the (0/-1) level of N_Si in silicon, alone and with a neighbouring defect", "Capture at the (0/-1) level of Ni_i in silicon, alone and with a neighbouring defect"], "method": "Every value is calculated by DFT, and not measured, in our plane-wave PAW DFT code. Each is under its method's name: the screened hybrid HSE06; DD-r²SCAN, which is r²SCAN with a share of 1/ε∞ = 0.089 of unscreened exact exchange; the middle-range hybrid HISS; or plain r²SCAN, whose gap is too narrow. The cell has 216 sites, on r²SCAN's lattice, with a shifted 2×2×2 k-mesh and smooth cutoffs centred on 480 eV (HSE06 and HISS) and 510 eV (DD-r²SCAN and r²SCAN). Each charge's start came from a search of many sites, shapes and spins in r²SCAN and HSE06, on an earlier build. HSE06 relaxed those starts. To find two states that a downhill path joins, one charge's structure is then given the other charge and relaxed. Each method relaxed both states at those spins, and followed each along the line through the minima, with closed shells kept unpolarised. Lower electronic states were searched for at both minima's structures, and not at the other points. The points take a looser SCF tolerance than the default, which moved a test's energy by under 0.2 meV. Where the carrier leaves its orbital on the defect, the difference of the two curves is extended as a straight line. Levels have Kumagai and Oba's correction (Phys. Rev. B 89, 195205), and count from that method's own band edges. Cross-sections follow Alkauskas, Yan and Van de Walle (Phys. Rev. B 90, 075202), on each method's anharmonic curves. All take HSE06's electron–phonon coupling with the bands within 26 meV of the edge, uncorrected for the cell's charge, and a point charge's Sommerfeld factor at HSE06's harmonic mean mass. That analysis is by our own code. There is no spin–orbit coupling, dispersion term, vibrational entropy or narrowing of the gap by vibrations.", "lab_check": {"result": "This kind missed most of the marks that were set before it was compared with measurements. Only its levels passed. The figures are HSE06's, mostly for Si, Ge and GaN, and no gate oxide or silicon nitride was checked.", "levels": "Passed in HSE06 and DD-r²SCAN, and missed in the other two. 55 of 57 were found, and missed by 0.13 eV on average (10% of the gap), and by up to 0.67. DD-r²SCAN's missed by 0.13, HISS's by 0.18 and r²SCAN's by 0.28. Differences within a host missed by 0.14 eV, which is 90% of their mean size, though those over 0.2 eV had the right sign in 93% of pairs. The only three in oxides (Ga₂O₃ and ZnO) were all about 0.4 eV too shallow (34 to 71% of their depth). HSE06's gaps of GaN and AlN are 8% too narrow, and the other hybrids' 5 to 16% too wide. Oxides' gaps may be further off.", "relaxation_energies": "Missed. 20 were too large by 0.17 eV on average (53% of the measured mean), as an offset and not a factor, and the other hybrids' were larger still. In GaN about 0.07 eV of that comes from how the measured ones are defined. Changes within a host were good to 28%, and those over 0.1 eV had the right sign in 96% of pairs. Ten phonon energies were 37% too low, largely as they leave out the ions beyond the cell.", "light": "Missed. All 16 energies were too low, by 0.45 eV on average (17%; DD-r²SCAN's missed by 12% and HISS's by 11%) and by up to 1.3 in ZnO, though changes over 0.2 eV within a host all had the right sign. Ten widths in GaN were within 11% on average, but their order was unreliable.", "cross_sections": "Missed badly. 30 of 44 got a value. The 16 that release under three times their relaxation energy were off by a median factor of 10, and by up to 10⁵. The other 14 were off by a median factor of about 6,000, and by up to 10¹⁰ or more, nearly all too low, as were all 7 at attractive centres.", "barriers": "Missed. The cross-sections' own had a value for only 11, which missed by 0.02 eV on average, or as much as their size. Of the 16 classical barriers on the curves, 8 were under 0.1 eV, and the rest were 0.12 to 2.3 eV. So a high barrier or a small cross-section here doesn't show that the real capture is slow."}, "known_error": "A random sample, of 69 levels of 25 defects, was repeated in HSE06 in a cell about twice as large, at one k-point. In gaps over 2 eV the levels moved by 0.3% of the gap on average, the relaxation energies by 1.5% of their mean and the barriers by 5% of theirs. In narrower gaps those were 1.3%, 7% and 27%, the last mostly in a few cases. Cross-sections typically moved under twofold, but at worst by over 10⁵ (in Ge). By the later, fuller set of those repeats, about one in nine distances between the minima, and one in seven Huang–Rhys factors, moved by 10% or more. Searching 26 crossings in all coordinates changed their barriers by about 20% of their mean, and lowered 5 by over 0.1 eV. In a small cell, VASP's HSE06 repeated 172 sums of the two relaxation energies to 0.3% of their mean in the wider gaps, and to 0.5% in the narrower. In one more it ended in another electronic state, and was 55% higher. A barrier that rests on an extended curve is rough. Searching 61 defects again, with three times the random moves, found a lower state at 7 of their 183 stable charges (4%).", "definitions": "Q is the mass-weighted distance along the straight line from the higher charge's minimum (x = 0) to the lower's (x = 1). A charge's relaxation energy is its energy at the other's structure above its own minimum. Its phonon energy is from the cell's curvature along Q about that minimum, and its Huang–Rhys factor counts the phonons in its relaxation. A barrier on the curves is the least classical energy at which the two states meet, with the carrier at its band's edge. Tunnelling or a crossing off the line can make a real activation energy far lower, and a repulsive centre's field adds to it. Marcus's is (released − λ)²/4λ, for the mean relaxation energy λ, where the two are within twofold. A capture is inverted if it releases more than the final charge's relaxation energy. Light's energies are vertical ones, between the level and that band's edge. They're given where they lie in the gap and both charges keep the carrier on the defect, and don't show that it glows. A width is at half height, for a Gaussian. It takes one vibration along the line for all those in the cell, and so is narrower than they would give wherever soft and stiff ones both take part. A cross-section is for direct capture by many phonons alone, into one final structure, and is the coefficient over √(3kT/m), with the density-of-states mass. It leaves out capture through excited or hydrogen-like states, other vibrations, Auger capture and light, so a real one can be far larger. The carrier is taken to be in its band, though many oxides trap holes by themselves. A host's atom between the sites, with an empty site beside it, has sometimes just swung aside by about 1 Å, with its bonds whole. A small v is a vacancy.", "band_gap_eV": {"HSE06": 1.14, "DD-r²SCAN": 1.15, "HISS": 1.42, "r²SCAN": 0.77}, "level_above_valence_band_eV": {"HSE06": 0.49, "DD-r²SCAN": 0.49, "HISS": 0.66, "r²SCAN": 0.31}, "distance_between_the_minima_u½Å": {"HSE06": 1.65, "DD-r²SCAN": 1.66, "HISS": 1.66, "r²SCAN": 1.55}, "longest_move_of_an_atom_Å": {"HSE06": 0.11, "DD-r²SCAN": 0.11, "HISS": 0.11, "r²SCAN": 0.1}, "states": [{"charge": 0, "net_spin_μB": 1, "structure_in_HSE06": "One Si lies between the sites, with 1 N at 1.75 Å, 1 Ni at 2.10 Å and 5 Si at 2.39 to 2.97 Å. One Ni lies 0.62 Å from a 4-fold site of Si, with 4 Si at 2.10 to 2.27 Å. One N lies 0.77 Å from a 4-fold site of Si, with 3 Si at 1.75 to 1.80 Å.", "relaxation_energy_eV": {"HSE06": 0.13, "DD-r²SCAN": 0.12, "HISS": 0.15, "r²SCAN": 0.1}, "phonon_energy_meV": {"HSE06": 20, "DD-r²SCAN": 20, "HISS": 22, "r²SCAN": 19}, "Huang_Rhys_factor": {"HSE06": 6.3, "DD-r²SCAN": 6.2, "HISS": 6.9, "r²SCAN": 5.1}}, {"charge": -1, "net_spin_μB": 0, "structure_in_HSE06": "One Si lies between the sites, with 1 N at 1.76 Å, 1 Ni at 2.07 Å and 5 Si at 2.37 to 2.98 Å. One Ni lies 0.55 Å from a 4-fold site of Si, with 4 Si at 2.07 to 2.23 Å. One N lies 0.74 Å from a 4-fold site of Si, with 3 Si at 1.76 to 1.79 Å.", "relaxation_energy_eV": {"HSE06": 0.14, "DD-r²SCAN": 0.13, "HISS": 0.16, "r²SCAN": 0.11}, "phonon_energy_meV": {"HSE06": 21, "DD-r²SCAN": 20, "HISS": 22, "r²SCAN": 20}, "Huang_Rhys_factor": {"HSE06": 6.7, "DD-r²SCAN": 6.6, "HISS": 7.2, "r²SCAN": 5.7}}], "electron_capture": {"reaction": "N_Si–Ni_i(0) + e⁻ → N_Si–Ni_i(-1)", "centre": "neutral", "energy_released_eV": {"HSE06": 0.65, "DD-r²SCAN": 0.66, "HISS": 0.76, "r²SCAN": 0.47}, "barrier_rests_on_an_extended_curve_in": "DD-r²SCAN and r²SCAN", "barrier_on_the_curves_eV": {"HSE06": 0.59, "DD-r²SCAN": 0.63, "HISS": 0.74, "r²SCAN": 0.28}, "Marcus's_barrier_eV": {"HSE06": 0.5, "DD-r²SCAN": 0.56, "HISS": 0.61, "r²SCAN": 0.31}, "emitted_light_eV": {"HSE06": 0.51, "DD-r²SCAN": 0.53, "HISS": 0.6, "r²SCAN": 0.35}, "its_width_at_0_K_eV": {"HSE06": 0.12, "DD-r²SCAN": 0.12, "HISS": 0.14, "r²SCAN": 0.11}, "absorbed_light_that_frees_the_carrier_eV": {"HSE06": 0.77, "DD-r²SCAN": 0.79, "HISS": 0.91, "r²SCAN": 0.56}, "doubts_on_the_cross_section": "In HSE06 the capture releases over three times its relaxation energy, where one vibration gives far too little, and other routes usually take over.", "direct_multiphonon_cross_section_at_300_K_cm²": {"HSE06": 7.4e-22, "DD-r²SCAN": 3e-22, "HISS": 2.9e-23, "r²SCAN": 5.8e-19}, "its_range_among_the_hybrids_in_decades": 1.4, "in_HSE06": {"coupling_eV_per_u½Å": 0.0049, "coupling_taken_at": "N_Si–Ni_i(-1)", "Sommerfeld_factor_at_300_K": 1.0, "coefficient_at_300_K_cm³_per_s": 1.5e-14, "cross_section_cm²": {"150 K": 4.1e-24, "450 K": 1.9e-20}, "its_activation_energy_near_300_K_eV": 0.21}}, "hole_capture": {"reaction": "N_Si–Ni_i(-1) + h⁺ → N_Si–Ni_i(0)", "centre": "attractive", "energy_released_eV": {"HSE06": 0.49, "DD-r²SCAN": 0.49, "HISS": 0.66, "r²SCAN": 0.31}, "barrier_rests_on_an_extended_curve_in": "HSE06, DD-r²SCAN, HISS and r²SCAN", "barrier_on_the_curves_eV": {"HSE06": 0.3, "DD-r²SCAN": 0.33, "HISS": 0.69, "r²SCAN": 0.14}, "Marcus's_barrier_eV": {"HSE06": 0.25, "DD-r²SCAN": 0.25, "HISS": 0.43, "r²SCAN": 0.1}, "emitted_light_eV": {"HSE06": 0.37, "DD-r²SCAN": 0.36, "HISS": 0.52, "r²SCAN": 0.21}, "its_width_at_0_K_eV": {"HSE06": 0.11, "DD-r²SCAN": 0.11, "HISS": 0.13, "r²SCAN": 0.09}, "absorbed_light_that_frees_the_carrier_eV": {"HSE06": 0.63, "DD-r²SCAN": 0.62, "HISS": 0.82, "r²SCAN": 0.42}, "doubts_on_the_cross_section": "In HSE06 the capture releases over three times its relaxation energy, where one vibration gives far too little, and other routes usually take over. An attractive centre often captures much faster through its hydrogen-like states.", "direct_multiphonon_cross_section_at_300_K_cm²": {"HSE06": 1e-16, "DD-r²SCAN": 5.4e-17, "HISS": 2.5e-20, "r²SCAN": 7.1e-15}, "its_range_among_the_hybrids_in_decades": 3.6, "in_HSE06": {"coupling_eV_per_u½Å": 0.026, "coupling_taken_at": "N_Si–Ni_i(0)", "Sommerfeld_factor_at_300_K": 6.9, "coefficient_at_300_K_cm³_per_s": 1.6e-09, "cross_section_cm²": {"150 K": 4.9e-18, "450 K": 6.2e-16}, "its_activation_energy_near_300_K_eV": 0.12}}, "agreement_between_methods": {"the_level_lies": {"in the gap's lower half": "HSE06, DD-r²SCAN, HISS and r²SCAN"}, "the_lower_barrier_on_the_curves_is": {"the hole's": "HSE06, DD-r²SCAN, HISS and r²SCAN"}, "the_electron's_capture_is": {"inverted": "HSE06, DD-r²SCAN, HISS and r²SCAN"}, "the_hole's_capture_is": {"inverted": "HSE06, DD-r²SCAN, HISS and r²SCAN"}, "range_of_λ_among_the_hybrids_as_percent_of_its_mean": 17}, "atoms_in_HSE06": {"orbital_that_takes_the_carrier": "By Löwdin's projections at x = 0.5 and one k-point, which can make like atoms differ, it has 27% on Si6 (mostly p) and 20% on Ni1 (mostly d), and 12% on the half of the atoms that is furthest from the defect.", "bonds_and_near_distances_that_change_most_Å_from_0_to_-1": ["Si6–Ni1 2.273 → 2.227", "Si1–Ni1 2.103 → 2.068", "Si5–Ni1 2.220 → 2.196", "Si4–Ni1 2.220 → 2.196", "Si10–Si8 2.365 → 2.342", "Si5–Si9 2.361 → 2.340"], "columns": "atom | place at x = 0, in Å from the defect's middle | move to x = 1, in Å | moments at x = 0 and 1, in μB", "nearest_atoms": ["N1 | -0.55 0.55 -1.43 | -0.03 0.03 0.01 | 0.00 0.00", "Si1 | -0.41 0.41 0.31 | -0.01 0.01 0.03 | 0.02 0.00", "Ni1 | 0.96 -0.96 1.12 | 0.00 0.00 -0.10 | 0.35 0.00", "Si2 | 0.51 1.82 -2.14 | 0.00 -0.01 0.01 | 0.00 0.00", "Si3 | -1.82 -0.51 -2.14 | 0.01 0.00 0.01 | 0.00 0.00", "Si4 | 1.99 0.83 1.95 | -0.11 -0.03 0.01 | 0.03 0.00", "Si5 | -0.83 -1.99 1.95 | 0.03 0.10 0.01 | 0.03 0.00", "Si6 | 1.98 -1.98 -0.64 | 0.03 -0.03 -0.02 | 0.17 0.00", "Si7 | -2.04 2.04 0.93 | 0.00 0.00 0.01 | 0.02 0.00", "Si8 | 3.38 -3.38 0.65 | 0.03 -0.03 -0.05 | 0.03 0.00", "Si9 | -2.11 -0.67 3.43 | -0.02 0.01 0.02 | 0.03 0.00", "Si10 | 4.75 -4.75 -0.70 | 0.03 -0.03 0.00 | 0.03 0.00"]}, "curves_in_HSE06": {"columns": "x | Q in u½Å | the cell's energy in eV above its own minimum, of N_Si–Ni_i(0) | of N_Si–Ni_i(-1). Brackets mark a point that the curve leaves out, as one charge's electrons are changing their state there or before it, and a dash one that wasn't obtained.", "points": ["-4.24 | -7.00 | 2.589 | (3.553)", "-3.12 | -5.15 | 1.400 | 2.240", "-2.07 | -3.42 | 0.608 | 1.262", "-1.03 | -1.70 | 0.147 | 0.558", "0.00 | 0.00 | 0.000 | 0.137", "0.25 | 0.41 | 0.008 | 0.077", "0.50 | 0.83 | 0.033 | 0.034", "0.75 | 1.24 | 0.073 | 0.009", "1.00 | 1.65 | 0.128 | 0.000", "2.01 | 3.32 | (0.445) | 0.141", "3.08 | 5.09 | – | 0.602", "4.16 | 6.88 | – | 1.404", "5.29 | 8.74 | – | 2.606"]}, "host_crystal": {"primitive_cell_Å": ["0.0000 2.7221 -2.7221", "-2.7221 -2.7221 0.0000", "0.0000 2.7221 2.7221"], "supercell_matrix": [[-3, -6, -3], [-3, 0, 3], [-3, 0, -3]], "nearest_image_Å": 16.3, "means_over_directions_in_HSE06": {"optical_permittivity": 11.22, "static_permittivity": 11.2}, "masses_of_one_band_and_valley_in_HSE06": {"electron": {"density_of_states": 0.32, "harmonic_mean": 0.26}, "hole": {"density_of_states": 0.57, "harmonic_mean": 0.22}}}, "run_times": ["HSE06 relaxation and search for lower electronic states in our DFT code, 3 runs (217 atoms): 51 to 74 s each on one H100.", "HSE06 in our DFT code: both charges' relaxations, the points of both curves, and the searches for lower electronic states (217 atoms): 676 s on one H100.", "HSE06 relaxation of the perfect supercell, and band edges in the primitive cell, in our DFT code (216 atoms): 28 s on one H200.", "HSE06 electron–phonon couplings with the band edges in our DFT code (217 atoms): 607 s on one H100.", "DD-r²SCAN in our DFT code: both charges' relaxations, the points of both curves, and the searches for lower electronic states (217 atoms): 837 s on one H100.", "DD-r²SCAN relaxation of the perfect supercell, and band edges in the primitive cell, in our DFT code (216 atoms): 21 s on one H200.", "HISS in our DFT code: both charges' relaxations, the points of both curves, and the searches for lower electronic states (217 atoms): 828 s on one H100.", "HISS relaxation of the perfect supercell, and band edges in the primitive cell, in our DFT code (216 atoms): 29 s on one H200.", "r²SCAN in our DFT code: both charges' relaxations, the points of both curves, and the searches for lower electronic states (217 atoms): 4,464 s on 32 vCPUs (AMD EPYC 9755).", "r²SCAN relaxation of the perfect supercell, and band edges in the primitive cell, in our DFT code (216 atoms): 48 s on 32 vCPUs (AMD EPYC)."]}